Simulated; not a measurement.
{"material": "amorphous LaYO₃ on InGaAs₂", "family": "amorphous insulators on silicon, germanium and other cubic channels", "design": {"channel": "InGaAs2", "host": "La", "guest": "Y", "share": 0.5, "nitrogen": 0}, "what": "one periodic stack of amorphous LaYO₃ and InGaAs₂(001), with two interfaces", "formula": "Ga24In24La26Y26As40O90", "method": "A stack is periodic, with two abrupt interfaces on InGaAs₂(001), and has no native oxide, interlayer, hydrogen or fixed charge. Both of the channel's faces end in Ga and In. The insulator has just enough extra anions to take the electrons of the faces' cut bonds. The channel is an unstrained, ordered cell of eight atoms, and not a random alloy. The insulator was melted and quenched between the faces by the learned potential PET-MAD, with every mass set to 25 u, under restraints that keep the channel whole, its back bonds free of anions, the anions apart and the film unpolarised. Then r²SCAN relaxed it for up to about eight steps at one k-point, with the channel's inner planes held, and lined up the two sides by the potentials at their atoms. The insulator's edges are medians over 6 cells of the glass alone, which PET-MAD quenched and r²SCAN relaxed. They are from PBE0 with 1/ε∞ of exact exchange, in one snapshot of PET-MAD's zero-point and 300 K vibrations. The channel's edges are HSE06's at r²SCAN's lattice, with the valence edge raised as spin–orbit coupling raises r²SCAN's. The code is our DFT code, but for the channel's lattice and spin–orbit shift and the glass's ε∞, which are VASP's.", "check_against_measurements": {"summary": "This method failed its check, against internal photoemission from one group on 12 channels and photoemission from seven groups on silicon. Between channels, a change in the insulator's conduction edge over the channel's valence edge was 0.68 eV off (root mean square), where 0.5 was allowed and predicting no change gives 0.70. A change of insulator was 0.69 eV off for electrons, against 0.64, and 0.87 for holes, against 0.92. Without silica, both were about twice as far off as predicting no change. Against internal photoemission, the conduction edges of insulators other than silica lay 0.5 eV too low on silicon, on average, and 0.5 eV too high on germanium. Barriers for holes were 0.7 eV too high on average, and Al₂O₃'s and HfO₂'s on silicon 0.9 to 2.3 eV too high. Nine of the alloy channels weren't compared, SiGe among them. The channel's gap, which the barrier for electrons subtracts, is unchecked, as are the density, the permittivity and the bonds.", "properties": {}}, "caveats": ["The potential feels no long-range field, and it sets where the ions near the interface end up, and so the interface's dipole. Melting eight pairs again in r²SCAN moved their mean barriers by up to 0.7 eV, and the standard errors leave that out.", "A stack has a gap if r²SCAN gives it over 0.3 eV at its one k-point. The others are averaged in, and the mean is unsound if they are the majority.", "By our own rule, a cell is partly crystallised if its cations' strongest Bragg peak is over half a perfect crystal's. Glassy ones have 0.15 to 0.4 of it, and some lie between.", "The hybrid's gaps of these glasses can miss those of real films by about 2 eV either way. Silica's is 9.9 eV against a measured 8.9 (Afanas'ev and Stesmans, 2000)."], "this_stack": {"electron_barrier_ev": 2.469, "hole_barrier_ev": 2.396, "r2scan_gap_at_one_k_point_ev": 1.503}, "mean_of_all_stacks": {"electron_barrier_ev": 2.634, "hole_barrier_ev": 2.231, "percent_with_a_gap": 100.0}, "partly_crystallised": false, "strongest_bragg_peak_of_the_cations": 0.215, "mean_atom_of_the_channel_faces": {"bonds_to_insulator_anions": 2.125, "bonds_to_insulator_cations": 0.0, "bonds_along_the_face": 0.0, "share_with_under_four_bonds": 0.062}, "largest_force_left_ev_angstrom": 0.147, "quench_ps": 13.8, "structure_from_learned_potential": {"lattice_angstrom": [[11.782, 0.0, 0.0], [0.0, 11.782, 0.0], [0.0, 0.0, 33.693]], "sites_fractional": [["Ga", 0.9753, 0.9905, 0.4502], ["In", 0.2613, 0.2725, 0.4351], ["Ga", 0.0129, 0.5062, 0.4252], ["In", 0.2148, 0.7384, 0.4381], ["Ga", 0.5136, 0.9996, 0.4361], ["In", 0.719, 0.2275, 0.4386], ["Ga", 0.482, 0.4835, 0.4398], ["In", 0.787, 0.7609, 0.4445], ["As", 0.122, 0.3723, 0.3861], ["As", 0.3841, 0.1232, 0.3954], ["As", 0.1047, 0.8867, 0.3965], ["As", 0.3845, 0.6343, 0.3992], ["As", 0.6079, 0.3727, 0.3942], ["As", 0.885, 0.1268, 0.3995], ["As", 0.6286, 0.8651, 0.3985], ["As", 0.883, 0.6307, 0.3901], ["Ga", 0.9979, 0.2464, 0.3488], ["In", 0.2471, 0.9988, 0.351], ["Ga", 0.0023, 0.7569, 0.3492], ["In", 0.2595, 0.5099, 0.3492], ["Ga", 0.4971, 0.2478, 0.3495], ["In", 0.7531, 0.0007, 0.3517], ["Ga", 0.5022, 0.7495, 0.352], ["In", 0.7462, 0.4972, 0.3498], ["As", 0.1151, 0.125, 0.306], ["As", 0.385, 0.375, 0.306], ["As", 0.1151, 0.625, 0.306], ["As", 0.385, 0.875, 0.306], ["As", 0.6151, 0.125, 0.306], ["As", 0.885, 0.375, 0.306], ["As", 0.6151, 0.625, 0.306], ["As", 0.885, 0.875, 0.306], ["Ga", 0.0, 0.0, 0.2623], ["In", 0.25, 0.25, 0.2623], ["Ga", 0.0, 0.5, 0.2623], ["In", 0.25, 0.75, 0.2623], ["Ga", 0.5, 0.0, 0.2623], ["In", 0.75, 0.25, 0.2623], ["Ga", 0.5, 0.5, 0.2623], ["In", 0.75, 0.75, 0.2623], ["As", 0.1151, 0.375, 0.2185], ["As", 0.385, 0.125, 0.2185], ["As", 0.1151, 0.875, 0.2185], ["As", 0.385, 0.625, 0.2185], ["As", 0.6151, 0.375, 0.2185], ["As", 0.885, 0.125, 0.2185], ["As", 0.6151, 0.875, 0.2185], ["As", 0.885, 0.625, 0.2185], ["Ga", 0.0, 0.25, 0.1748], ["In", 0.25, 0.0, 0.1748], ["Ga", 0.0, 0.75, 0.1748], ["In", 0.25, 0.5, 0.1748], ["Ga", 0.5, 0.25, 0.1748], ["In", 0.75, 0.0, 0.1748], ["Ga", 0.5, 0.75, 0.1748], ["In", 0.75, 0.5, 0.1748], ["As", 0.1151, 0.125, 0.1311], ["As", 0.385, 0.375, 0.1311], ["As", 0.1151, 0.625, 0.1311], ["As", 0.385, 0.875, 0.1311], ["As", 0.6151, 0.125, 0.1311], ["As", 0.885, 0.375, 0.1311], ["As", 0.6151, 0.625, 0.1311], ["As", 0.885, 0.875, 0.1311], ["Ga", 0.0034, 0.9957, 0.0864], ["In", 0.2598, 0.2468, 0.0855], ["Ga", 0.0056, 0.499, 0.0883], ["In", 0.2479, 0.7547, 0.0877], ["Ga", 0.5034, 0.9998, 0.0859], ["In", 0.7522, 0.2487, 0.0859], ["Ga", 0.5092, 0.4936, 0.0883], ["In", 0.7485, 0.7539, 0.0864], ["As", 0.1363, 0.3888, 0.0419], ["As", 0.4054, 0.1338, 0.038], ["As", 0.1199, 0.8762, 0.042], ["As", 0.3961, 0.6269, 0.0458], ["As", 0.643, 0.3997, 0.0416], ["As", 0.8867, 0.1204, 0.0413], ["As", 0.6352, 0.8977, 0.0386], ["As", 0.9026, 0.6345, 0.0471], ["Ga", 0.0173, 0.2521, 0.0063], ["In", 0.2387, 0.0268, 0.0023], ["Ga", 0.0192, 0.7301, 0.9918], ["In", 0.2624, 0.5308, 0.9948], ["Ga", 0.5504, 0.2614, 0.0002], ["In", 0.7685, 0.0308, 0.9794], ["Ga", 0.5169, 0.7568, 0.009], ["In", 0.8156, 0.5087, 0.9924], ["O", 0.7547, 0.4203, 0.8051], ["La", 0.4535, 0.6979, 0.6349], ["O", 0.5628, 0.8429, 0.671], ["O", 0.2997, 0.769, 0.5922], ["Y", 0.7527, 0.8831, 0.6769], ["O", 0.894, 0.9854, 0.6975], ["Y", 0.4605, 0.8909, 0.8182], ["La", 0.801, 0.0629, 0.858], ["La", 0.0884, 0.6728, 0.826], ["O", 0.375, 0.6388, 0.7007], ["O", 0.3099, 0.0076, 0.8295], ["O", 0.8933, 0.6549, 0.804], ["O", 0.5078, 0.9616, 0.7589], ["O", 0.3461, 0.5918, 0.5253], ["La", 0.5365, 0.5191, 0.9359], ["O", 0.3932, 0.2239, 0.8835], ["La", 0.7537, 0.2866, 0.5686], ["O", 0.766, 0.9057, 0.6084], ["O", 0.6611, 0.1762, 0.9701], ["La", 0.5002, 0.1327, 0.5186], ["O", 0.1682, 0.812, 0.8689], ["O", 0.5822, 0.521, 0.4793], ["O", 0.732, 0.7082, 0.8805], ["O", 0.7895, 0.9958, 0.791], ["Y", 0.4378, 0.4547, 0.7163], ["Y", 0.3113, 0.0632, 0.8926], ["Y", 0.6587, 0.095, 0.7597], ["Y", 0.3184, 0.3944, 0.881], ["La", 0.9284, 0.7085, 0.7345], ["O", 0.9184, 0.856, 0.4689], ["O", 0.3256, 0.5267, 0.936], ["Y", 0.0728, 0.2891, 0.5972], ["La", 0.375, 0.8149, 0.5267], ["O", 0.6334, 0.9264, 0.8498], ["Y", 0.0693, 0.2695, 0.8514], ["La", 0.8913, 0.1755, 0.6737], ["O", 0.2397, 0.956, 0.9438], ["O", 0.5537, 0.786, 0.5671], ["O", 0.2492, 0.2957, 0.8219], ["O", 0.912, 0.5141, 0.7132], ["Y", 0.9496, 0.042, 0.7578], ["O", 0.0504, 0.8786, 0.7792], ["O", 0.4968, 0.3299, 0.9539], ["La", 0.2759, 0.7612, 0.9203], ["O", 0.9459, 0.3123, 0.5502], ["O", 0.5136, 0.3131, 0.5563], ["Y", 0.5488, 0.1818, 0.9135], ["O", 0.5529, 0.1628, 0.8092], ["O", 0.1897, 0.7959, 0.4961], ["O", 0.094, 0.5936, 0.6267], ["Y", 0.2285, 0.5869, 0.5822], ["Y", 0.1949, 0.2232, 0.6932], ["La", 0.9197, 0.9876, 0.5693], ["La", 0.7412, 0.7109, 0.5707], ["O", 0.4459, 0.3485, 0.6645], ["O", 0.4224, 0.4758, 0.7829], ["Y", 0.0421, 0.0242, 0.9355], ["O", 0.0983, 0.5762, 0.5366], ["O", 0.7428, 0.905, 0.9372], ["La", 0.0469, 0.4892, 0.9292], ["O", 0.9964, 0.8558, 0.9587], ["Y", 0.8106, 0.2894, 0.9292], ["O", 0.4448, 0.9553, 0.482], ["La", 0.549, 0.7259, 0.7352], ["O", 0.929, 0.4315, 0.4625], ["O", 0.9231, 0.3697, 0.8857], ["O", 0.6504, 0.0617, 0.6943], ["O", 0.1082, 0.1435, 0.9807], ["O", 0.9135, 0.6352, 0.9589], ["O", 0.2455, 0.3884, 0.7217], ["Y", 0.4543, 0.9976, 0.6958], ["O", 0.9237, 0.1515, 0.6065], ["O", 0.1274, 0.0957, 0.8833], ["O", 0.9349, 0.914, 0.871], ["O", 0.878, 0.1129, 0.9307], ["O", 0.0412, 0.4028, 0.8044], ["O", 0.8111, 0.6678, 0.4977], ["La", 0.3712, 0.305, 0.6057], ["O", 0.2165, 0.3885, 0.5713], ["O", 0.4017, 0.0022, 0.5637], ["O", 0.1498, 0.6557, 0.9705], ["O", 0.4298, 0.769, 0.8736], ["La", 0.2389, 0.7763, 0.7292], ["O", 0.9345, 0.7736, 0.5656], ["O", 0.9334, 0.3617, 0.9754], ["Y", 0.016, 0.7135, 0.5092], ["O", 0.4747, 0.1086, 0.6417], ["Y", 0.0938, 0.9619, 0.8372], ["O", 0.6026, 0.1129, 0.4601], ["La", 0.7526, 0.8022, 0.8126], ["O", 0.7257, 0.4859, 0.5515], ["La", 0.8955, 0.368, 0.7623], ["La", 0.5164, 0.5111, 0.5486], ["La", 0.1045, 0.515, 0.6872], ["La", 0.5782, 0.3547, 0.8097], ["O", 0.0794, 0.7345, 0.6913], ["La", 0.7446, 0.5271, 0.6647], ["Y", 0.009, 0.7576, 0.6298], ["O", 0.3192, 0.887, 0.6737], ["O", 0.8142, 0.1976, 0.7435], ["Y", 0.2189, 0.4484, 0.785], ["O", 0.3614, 0.7589, 0.7844], ["O", 0.1546, 0.355, 0.9012], ["O", 0.2119, 0.1779, 0.6268], ["O", 0.6563, 0.1042, 0.5581], ["O", 0.5788, 0.7198, 0.8027], ["O", 0.9839, 0.6193, 0.8816], ["O", 0.8476, 0.7163, 0.6606], ["La", 0.8184, 0.5307, 0.8581], ["O", 0.1552, 0.2964, 0.4839], ["O", 0.137, 0.6098, 0.7587], ["Y", 0.7645, 0.4861, 0.4892], ["O", 0.5002, 0.4808, 0.8691], ["Y", 0.4268, 0.623, 0.8281], ["O", 0.5077, 0.7274, 0.9563], ["O", 0.7352, 0.3144, 0.6473], ["O", 0.2539, 0.5505, 0.8422], ["O", 0.1162, 0.592, 0.4549], ["O", 0.483, 0.0082, 0.9135], ["O", 0.9826, 0.1199, 0.8194], ["Y", 0.5867, 0.8486, 0.907], ["Y", 0.8788, 0.7782, 0.9146], ["O", 0.7305, 0.4653, 0.939], ["O", 0.6041, 0.5494, 0.7087], ["Y", 0.9718, 0.2639, 0.4907], ["O", 0.5508, 0.2842, 0.7393], ["O", 0.0441, 0.1738, 0.7231], ["O", 0.7423, 0.7863, 0.737], ["O", 0.9824, 0.0743, 0.4959], ["O", 0.3952, 0.5236, 0.6059], ["Y", 0.5868, 0.2355, 0.6764], ["La", 0.3646, 0.1596, 0.7874], ["Y", 0.2107, 0.4719, 0.5006], ["O", 0.6351, 0.6107, 0.6176], ["La", 0.2553, 0.9714, 0.6154], ["O", 0.0669, 0.9289, 0.6086], ["O", 0.0506, 0.3352, 0.6592], ["O", 0.7658, 0.2891, 0.4951], ["La", 0.5774, 0.9734, 0.6004], ["O", 0.6982, 0.2286, 0.8808], ["O", 0.3214, 0.1142, 0.7232], ["O", 0.3629, 0.4014, 0.4617]]}, "structure_after_r2scan": {"lattice_angstrom": [[11.782, 0.0, 0.0], [0.0, 11.782, 0.0], [0.0, 0.0, 33.693]], "sites_fractional": [["Ga", 0.9661, 0.9836, 0.451], ["In", 0.2525, 0.2674, 0.4352], ["Ga", 0.0039, 0.4991, 0.4252], ["In", 0.2055, 0.7301, 0.4389], ["Ga", 0.5043, 0.9899, 0.4351], ["In", 0.7091, 0.2186, 0.4379], ["Ga", 0.4712, 0.4784, 0.4402], ["In", 0.7776, 0.752, 0.4439], ["As", 0.1168, 0.3687, 0.3856], ["As", 0.3788, 0.1205, 0.3951], ["As", 0.0997, 0.8816, 0.3968], ["As", 0.3791, 0.6324, 0.3995], ["As", 0.6009, 0.3689, 0.3943], ["As", 0.8806, 0.1235, 0.3992], ["As", 0.6229, 0.8589, 0.3974], ["As", 0.8789, 0.6277, 0.3894], ["Ga", 0.9938, 0.2428, 0.3489], ["In", 0.243, 0.9946, 0.3516], ["Ga", 0.9996, 0.754, 0.3494], ["In", 0.2562, 0.5067, 0.3499], ["Ga", 0.4933, 0.2445, 0.3496], ["In", 0.7495, 0.9967, 0.3522], ["Ga", 0.4981, 0.7458, 0.3517], ["In", 0.7419, 0.4927, 0.3504], ["As", 0.1151, 0.125, 0.306], ["As", 0.385, 0.375, 0.306], ["As", 0.1151, 0.625, 0.306], ["As", 0.385, 0.875, 0.306], ["As", 0.6151, 0.125, 0.306], ["As", 0.885, 0.375, 0.306], ["As", 0.6151, 0.625, 0.306], ["As", 0.885, 0.875, 0.306], ["Ga", 0.0, 0.0, 0.2623], ["In", 0.25, 0.25, 0.2623], ["Ga", 0.0, 0.5, 0.2623], ["In", 0.25, 0.75, 0.2623], ["Ga", 0.5, 0.0, 0.2623], ["In", 0.75, 0.25, 0.2623], ["Ga", 0.5, 0.5, 0.2623], ["In", 0.75, 0.75, 0.2623], ["As", 0.1151, 0.375, 0.2185], ["As", 0.385, 0.125, 0.2185], ["As", 0.1151, 0.875, 0.2185], ["As", 0.385, 0.625, 0.2185], ["As", 0.6151, 0.375, 0.2185], ["As", 0.885, 0.125, 0.2185], ["As", 0.6151, 0.875, 0.2185], ["As", 0.885, 0.625, 0.2185], ["Ga", 0.0, 0.25, 0.1748], ["In", 0.25, 0.0, 0.1748], ["Ga", 0.0, 0.75, 0.1748], ["In", 0.25, 0.5, 0.1748], ["Ga", 0.5, 0.25, 0.1748], ["In", 0.75, 0.0, 0.1748], ["Ga", 0.5, 0.75, 0.1748], ["In", 0.75, 0.5, 0.1748], ["As", 0.1151, 0.125, 0.1311], ["As", 0.385, 0.375, 0.1311], ["As", 0.1151, 0.625, 0.1311], ["As", 0.385, 0.875, 0.1311], ["As", 0.6151, 0.125, 0.1311], ["As", 0.885, 0.375, 0.1311], ["As", 0.6151, 0.625, 0.1311], ["As", 0.885, 0.875, 0.1311], ["Ga", 0.0006, 0.9961, 0.0866], ["In", 0.258, 0.2466, 0.0855], ["Ga", 0.0062, 0.4959, 0.0886], ["In", 0.2458, 0.7561, 0.0881], ["Ga", 0.501, 0.0001, 0.0855], ["In", 0.7513, 0.248, 0.086], ["Ga", 0.5063, 0.4948, 0.0882], ["In", 0.7489, 0.7529, 0.0866], ["As", 0.1272, 0.3802, 0.0416], ["As", 0.3962, 0.1281, 0.0376], ["As", 0.1078, 0.8678, 0.0432], ["As", 0.3854, 0.621, 0.0459], ["As", 0.6324, 0.3917, 0.0413], ["As", 0.8756, 0.1112, 0.0418], ["As", 0.629, 0.8904, 0.0379], ["As", 0.8913, 0.6211, 0.0482], ["Ga", 0.005, 0.2409, 0.0065], ["In", 0.2241, 0.0194, 0.0042], ["Ga", 0.998, 0.7129, 0.9932], ["In", 0.2501, 0.5211, 0.9951], ["Ga", 0.5365, 0.2548, 0.9991], ["In", 0.7519, 0.0186, 0.9792], ["Ga", 0.5082, 0.7477, 0.0094], ["In", 0.7976, 0.4928, 0.993], ["O", 0.7351, 0.4169, 0.8042], ["La", 0.4407, 0.6765, 0.6354], ["O", 0.5373, 0.8416, 0.6698], ["O", 0.2846, 0.7582, 0.5937], ["Y", 0.7283, 0.8546, 0.6759], ["O", 0.8538, 0.9685, 0.7009], ["Y", 0.4287, 0.873, 0.8195], ["La", 0.7866, 0.0351, 0.8626], ["La", 0.0652, 0.6692, 0.8277], ["O", 0.3203, 0.6323, 0.6994], ["O", 0.2861, 0.9939, 0.8332], ["O", 0.8687, 0.6478, 0.8067], ["O", 0.4903, 0.9337, 0.76], ["O", 0.3304, 0.5799, 0.5269], ["La", 0.5208, 0.5103, 0.9318], ["O", 0.3747, 0.207, 0.882], ["La", 0.7369, 0.2722, 0.5694], ["O", 0.747, 0.8956, 0.6098], ["O", 0.6454, 0.1668, 0.9702], ["La", 0.4901, 0.1183, 0.5177], ["O", 0.1535, 0.8021, 0.872], ["O", 0.571, 0.5133, 0.4796], ["O", 0.7076, 0.6959, 0.8822], ["O", 0.7758, 0.9677, 0.794], ["Y", 0.3917, 0.4543, 0.7115], ["Y", 0.2915, 0.0492, 0.8964], ["Y", 0.6439, 0.0649, 0.7624], ["Y", 0.2982, 0.3792, 0.8812], ["La", 0.8978, 0.6852, 0.7371], ["O", 0.9087, 0.8477, 0.4673], ["O", 0.3098, 0.519, 0.936], ["Y", 0.0491, 0.2777, 0.5984], ["La", 0.3612, 0.8057, 0.5279], ["O", 0.6033, 0.9133, 0.8487], ["Y", 0.0458, 0.2553, 0.8544], ["La", 0.8664, 0.1561, 0.6754], ["O", 0.2214, 0.9416, 0.9468], ["O", 0.538, 0.7779, 0.5677], ["O", 0.2236, 0.2899, 0.8243], ["O", 0.8778, 0.4977, 0.7131], ["Y", 0.932, 0.0249, 0.7594], ["O", 0.0392, 0.8668, 0.7813], ["O", 0.4803, 0.3197, 0.9526], ["La", 0.2581, 0.746, 0.9225], ["O", 0.9293, 0.3001, 0.5499], ["O", 0.4954, 0.2969, 0.5556], ["Y", 0.5313, 0.1684, 0.913], ["O", 0.5279, 0.1702, 0.7978], ["O", 0.1771, 0.7874, 0.4963], ["O", 0.0754, 0.5864, 0.6265], ["Y", 0.2127, 0.5755, 0.5833], ["Y", 0.1803, 0.2154, 0.6921], ["La", 0.8963, 0.9781, 0.5699], ["La", 0.7237, 0.6983, 0.5707], ["O", 0.3781, 0.3161, 0.6682], ["O", 0.3853, 0.4744, 0.7788], ["Y", 0.0251, 0.0038, 0.9372], ["O", 0.084, 0.5705, 0.5369], ["O", 0.7259, 0.9023, 0.9325], ["La", 0.029, 0.4773, 0.9301], ["O", 0.9687, 0.8404, 0.9626], ["Y", 0.7925, 0.2732, 0.9308], ["O", 0.4353, 0.9408, 0.4801], ["La", 0.5066, 0.7235, 0.735], ["O", 0.9185, 0.4231, 0.4615], ["O", 0.9042, 0.3558, 0.8875], ["O", 0.6114, 0.0721, 0.6995], ["O", 0.0951, 0.1316, 0.9814], ["O", 0.8906, 0.6194, 0.9601], ["O", 0.2049, 0.3819, 0.7235], ["Y", 0.4279, 0.9939, 0.6981], ["O", 0.8948, 0.1443, 0.6079], ["O", 0.1098, 0.0844, 0.8862], ["O", 0.9303, 0.9022, 0.8774], ["O", 0.8659, 0.0999, 0.9347], ["O", 0.0123, 0.3838, 0.8065], ["O", 0.799, 0.6586, 0.4967], ["La", 0.3445, 0.286, 0.6032], ["O", 0.193, 0.3766, 0.5711], ["O", 0.384, 0.9924, 0.5623], ["O", 0.1293, 0.6402, 0.9718], ["O", 0.4098, 0.7527, 0.8748], ["La", 0.1999, 0.7704, 0.7294], ["O", 0.9166, 0.7674, 0.5645], ["O", 0.9166, 0.3492, 0.9767], ["Y", 0.0022, 0.7071, 0.5091], ["O", 0.4442, 0.092, 0.6418], ["Y", 0.0813, 0.9527, 0.8393], ["O", 0.5945, 0.1016, 0.4585], ["La", 0.7161, 0.7804, 0.8122], ["O", 0.7112, 0.4715, 0.5506], ["La", 0.873, 0.3505, 0.7629], ["La", 0.5024, 0.4946, 0.5493], ["La", 0.075, 0.5047, 0.6867], ["La", 0.5532, 0.3636, 0.7972], ["O", 0.04, 0.7241, 0.6922], ["La", 0.7087, 0.5109, 0.6649], ["Y", 0.985, 0.7461, 0.6291], ["O", 0.2821, 0.8933, 0.6793], ["O", 0.7961, 0.176, 0.7483], ["Y", 0.1852, 0.4398, 0.7859], ["O", 0.3243, 0.7483, 0.7863], ["O", 0.1366, 0.3408, 0.9038], ["O", 0.1861, 0.1647, 0.6254], ["O", 0.6435, 0.0905, 0.5582], ["O", 0.5441, 0.6984, 0.8017], ["O", 0.9624, 0.6097, 0.8834], ["O", 0.8158, 0.6955, 0.6544], ["La", 0.8002, 0.5144, 0.8594], ["O", 0.1426, 0.287, 0.4829], ["O", 0.0961, 0.5971, 0.7608], ["Y", 0.7528, 0.475, 0.4892], ["O", 0.4745, 0.4687, 0.8663], ["Y", 0.3932, 0.6095, 0.828], ["O", 0.4994, 0.7149, 0.9572], ["O", 0.699, 0.3049, 0.6457], ["O", 0.2232, 0.538, 0.8435], ["O", 0.1062, 0.5852, 0.455], ["O", 0.4643, 0.996, 0.9156], ["O", 0.9675, 0.1026, 0.821], ["Y", 0.567, 0.8355, 0.907], ["Y", 0.8598, 0.7611, 0.9158], ["O", 0.7117, 0.4498, 0.9383], ["O", 0.5442, 0.5682, 0.6935], ["Y", 0.958, 0.2547, 0.4907], ["O", 0.545, 0.3409, 0.7293], ["O", 0.0267, 0.1453, 0.7197], ["O", 0.7083, 0.7601, 0.7356], ["O", 0.966, 0.0647, 0.4972], ["O", 0.3763, 0.5037, 0.6075], ["Y", 0.5496, 0.2334, 0.6765], ["La", 0.3347, 0.151, 0.7936], ["Y", 0.1956, 0.4643, 0.5013], ["O", 0.6119, 0.5892, 0.6124], ["La", 0.2348, 0.9589, 0.6163], ["O", 0.0449, 0.9186, 0.6099], ["O", 0.0289, 0.3231, 0.6603], ["O", 0.7552, 0.2788, 0.4937], ["La", 0.5556, 0.9622, 0.6015], ["O", 0.6879, 0.1977, 0.8827], ["O", 0.3116, 0.1209, 0.7278], ["O", 0.3503, 0.3983, 0.461]]}, "definitions": "The barrier for holes is the channel's valence edge less the insulator's, and that for electrons is the insulator's conduction edge less the channel's. By our own rule, the glass's valence edge passes over one filled level for every 20 anions, which in oxides usually puts it 0.2 to 0.7 eV under the highest, and with nitrogen can put it further. Its conduction edge passes over up to as many empty levels that are spread over fewer than ten atoms.", "run_times": ["r²SCAN and HSE06 on the channel's crystal in our DFT code (8 atoms): 279 s on 16 vCPUs (AMD EPYC).", "melt, quench and vibrations of the glass with PET-MAD, 6 runs (95 atoms): 1,310 to 1,797 s each on 4 vCPUs (AMD EPYC).", "r²SCAN relaxation of the glass in our DFT code, 6 runs (95 atoms): 314 to 618 s each on 16 vCPUs (AMD EPYC, Intel Xeon).", "levels of the glass in our DFT code, once with HSE06 and twice with dielectric-dependent PBE0, 6 runs (95 atoms): 247 to 301 s each on 16 vCPUs (AMD EPYC).", "melt and quench of the insulator on the channel with PET-MAD, 10 runs (230 atoms): 493 to 1,729 s each on 16 vCPUs (AMD EPYC, Intel Xeon).", "r²SCAN relaxation of the stack in our DFT code, 10 runs (230 atoms): 365 to 614 s each on 16 vCPUs (AMD EPYC, Intel Xeon)."]}